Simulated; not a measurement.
{"formula": "Mg3TiPt4", "space_group": "Pmma", "property": "relaxed structure and formation energy", "method": {"name": "r²SCAN", "program": "our DFT code", "known_error": "On alloys and other crystals with few anions or none in our tests, it missed measured formation enthalpies by 0.05 eV per atom and volumes by 1.5% on average. Its competing phases and elements may have used any of our builds. Put on one zero, their energies agreed within 0.13 meV per atom in nine of ten, but about one magnetic run in fifty ended in another state."}, "notes": ["A learned potential took the relaxation's first steps, and DFT finished it. No distortion of lower symmetry was looked for, except any that an order of spins or orbitals brings, so the crystal may be unstable against one.", "The values with spin–orbit coupling rest on a further run, with no atom moved. All the others leave it out. In our tests on six compounds, our DFT code and VASP differed by 0.01 eV per atom on average in the coupling's effect on the formation energy.", "The hull is built from a list of measured and predicted phases of these elements, in the same method. Most of those were relaxed by a learned potential and then loosely by DFT, which in a few left the potential's cell as it was.", "In our tests the cohesive energies of 22 transition metals missed by 0.4 eV per atom on average, and a compound carries its elements' errors in proportion.", "The states at the Fermi level are averaged over about 0.1 eV.", "A label such as Mg1 counts that element's sites, in the structure's order.", "The formation energy is relative to hcp Mg, ω-Ti (lower in r²SCAN than its usual form) and fcc Pt."], "caution": "Some of these results are doubtful; see the notes after them.", "values": {"formation_energy_eV_per_atom": -0.936, "energy_above_hull_meV_per_atom": 5, "cohesive_energy_eV_per_atom": 5.0, "band_gap_eV": 0.0, "states_at_fermi_level_per_eV_per_atom": 0.36, "unenhanced_sommerfeld_coefficient_mJ_per_K2_per_mol_of_atoms": 0.84, "density_g_per_cm3": 12.06, "volume_Å3_per_atom": 15.51, "magnetic_order": "none", "formation_energy_with_spin_orbit_eV_per_atom": -0.906, "band_gap_with_spin_orbit_eV": 0.0, "states_at_fermi_level_with_spin_orbit_per_eV_per_atom": 0.36, "dimensions_of_bonding": 3, "is_polar": false, "nearest_neighbours_Å": {"Mg–Pt": 2.7, "Ti–Pt": 2.73}, "neighbours": {"Mg1": "8 Pt (4 at 2.74 and 4 at 2.75 Å), 2 Ti at 2.93 Å and 2 Mg at 3.05 Å", "Mg2": "8 Pt (2 at 2.73, 4 at 2.74 and 2 at 2.77 Å) and 4 Mg (2 at 2.93 and 2 at 3.05 Å)", "Mg3": "8 Pt (2 at 2.70, 4 at 2.72 and 2 at 2.77 Å), 2 Mg at 2.93 Å and 2 Ti at 3.06 Å", "Ti": "8 Pt at 2.73 Å and 4 Mg (2 at 2.93 and 2 at 3.06 Å)", "Pt1": "6 Mg (2 at 2.72, 2 at 2.74 and 2 at 2.75 Å), 2 Ti at 2.73 Å and 4 Pt (1 at 2.89, 1 at 2.96 and 2 at 3.03 Å) [cuboctahedron]", "Pt2": "6 Mg at 2.70 to 2.77 Å, 2 Ti at 2.73 Å and 4 Pt (1 at 2.89, 1 at 2.96 and 2 at 3.03 Å) [anticuboctahedron]"}, "lowest_mixture_of_other_formulas": [{"formula": "MgPt", "space_group": "P4/mmm", "share_of_atoms": 0.5, "formation_energy_eV_per_atom": -0.912, "structure_is_by_analogy": true}, {"formula": "MgTiPt2", "space_group": "P4/mmm", "share_of_atoms": 0.5, "formation_energy_eV_per_atom": -0.97, "structure_is_from": "Alexandria"}], "energy_above_that_mixture_meV_per_atom": 5}, "structure": {"cell": {"a": 9.153, "b": 5.851, "c": 4.634}, "sites": [["Mg", "2a", 0, 0, 0], ["Mg", "2e", 0.25, 0, 0.4342], ["Mg", "2f", 0.25, 0.5, 0.4371], ["Ti", "2b", 0, 0.5, 0], ["Pt", "4h", 0, 0.2528, 0.5], ["Pt", "4k", 0.25, 0.2526, 0.9285]], "relaxed_in": "r²SCAN", "before_relaxation": {"source": "a guess, made by putting other elements into another crystal's structure, and relaxing or resizing it with learned potentials", "space_group": "Pmma", "cell": {"a": 9.156, "b": 5.858, "c": 4.631}, "sites": [["Mg", "2a", 0, 0, 0], ["Mg", "2e", 0.25, 0, 0.4385], ["Mg", "2f", 0.25, 0.5, 0.4402], ["Ti", "2b", 0, 0.5, 0], ["Pt", "4h", 0, 0.2564, 0.5], ["Pt", "4k", 0.25, 0.2566, 0.9325]]}}, "notes_on_the_results": {"notes": ["Learned potentials relaxed some other structures of this formula and put them higher, and DFT didn't calculate them, so one may still be lower. The nearest is in space group P4/mmm, and is estimated to lie about 10 meV per atom higher.", "The relaxed crystal is itself among the listed phases, one built by analogy with a form of Mg₃HfPt₄.", "No lower state came from starting with parallel or opposed spins."]}, "run_times": {"relaxation_and_ground_state": ["The learned potential PET-MAD, first guess at the structure, which DFT may not use (16 atoms): 14 s on 4 vCPUs (AMD EPYC).", "Our DFT code, r²SCAN single point, 3 runs (16 atoms): from 15 s (144 k-points, light settings) to 63 s (36 k-points, spin-polarised) on 4 vCPUs (Intel Xeon), summing to 1.9 min.", "Our DFT code, r²SCAN single point, 9 runs: from 16 s (16 atoms, 120 k-points, spin-polarised, light settings) to 65 s (32 atoms, 72 k-points, spin-polarised, light settings) on 16 vCPUs (Intel Xeon), summing to 4.7 min.", "Our DFT code, r²SCAN relaxation, 2 runs (16 atoms): 21 s (378 k-points, 4 steps) and 22 s (144 k-points, 6 steps) on 16 vCPUs (Intel Xeon).", "Our DFT code, r²SCAN single point with band energies (16 atoms, 180 k-points, bands at 170 k-points): 43 s on 16 vCPUs (Intel Xeon).", "Our DFT code, r²SCAN single point with density of states (16 atoms, 108 k-points, 864-point k-mesh for the density of states): 21 s on 16 vCPUs (Intel Xeon).", "Our DFT code, r²SCAN+SOC single point with density of states (16 atoms, 108 k-points, 864-point k-mesh for the density of states): 90 s on 16 vCPUs (Intel Xeon).", "Together these used 2.3 vCPU-hours."]}}